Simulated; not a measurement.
{"formula": "CaCdSn2Se4", "space_group": "P2/m", "property": "point defect", "of": {"defect": "Sn vacancy", "site": ["Sn", "1f", 0, 0.5, 0.5]}, "method": {"name": "r²SCAN+rVV10 supercell at one k-point, searched from several starting structures in PBEsol, corrected for its size, and set against HSE06's band edges", "program": "VASP 6.6.1, with our DFT code for the band edges and the permittivity, and pydefect 0.10.1 for the correction", "known_error": "This sort of defect wasn't checked systematically, but donors' levels deeper than 0.1 eV were 0.4 eV from measured ones on average, and anion vacancies' 0.6 eV; formation energies were 0.5 eV off for Schottky and Frenkel pairs, nearly all in halides, and a like calculation of neutral oxygen vacancies was 0.8 eV off; those tests had no host whose gap r²SCAN closes."}, "notes": ["At a charge of 0 or above, the vacancy's holes can bond the anions around it in many ways. So further starting structures brought those anions together, or moved one towards the empty site. The most promising new structures, if any, were also relaxed in r²SCAN+rVV10, and count where it finds them clearly lower. A still lower one isn't ruled out.", "The values leave out spin–orbit coupling."], "caution": "Some of these results are doubtful; see the notes after them.", "values": {"host_band_gap_eV": 0.27, "stable_charges": [0, -1, -2], "transition_levels": [{"charges": "0/-1", "above_valence_band_eV": 0.0, "below_conduction_band_eV": 0.27, "kind": "shallow acceptor"}, {"charges": "-1/-2", "above_valence_band_eV": 0.0, "below_conduction_band_eV": 0.27, "kind": "shallow acceptor"}], "formation_energy_with_fermi_level_at_valence_band_top_eV": {"0": -0.24, "-1": -0.24, "-2": -0.24}, "formation_energy_with_fermi_level_in_mid_gap_eV": -0.51, "growth_for_these_energies": {"favours_the_defect": "most", "chemical_potentials_from_elements_at_0_K_eV": {"Sn": -0.58}, "in_equilibrium_with": ["the phases into which the crystal would decompose, in its place", "solid SnSe from the Materials Project", "solid SnSe₂ from the Materials Project"]}, "opposite_growth": {"chemical_potentials_from_elements_at_0_K_eV": {"Sn": 0.0}, "in_equilibrium_with": ["the phases into which the crystal would decompose, in its place", "elemental Sn"], "adds_to_formation_energy_eV": 0.58}}, "structure": {"cell": {"a": 7.232, "b": 4.174, "c": 7.271, "beta": 109.65}, "sites": [["Ca", "1a", 0, 0, 0], ["Cd", "1e", 0.5, 0.5, 0], ["Sn", "1f", 0, 0.5, 0.5], ["Sn", "1g", 0.5, 0, 0.5], ["Se", "2m", 0.2599, 0, 0.764], ["Se", "2n", 0.2494, 0.5, 0.2411]], "relaxed_in": "r²SCAN+rVV10", "starting_structure": "a calculated one from the Alexandria database"}, "ground_state": {"method": "r²SCAN+rVV10", "program": "our DFT code", "energy_above_hull_meV_per_atom": 81, "magnetic_order": "none"}, "notes_on_the_results": {"notes": ["Its formation energy is below zero at every Fermi level, so either the crystal takes up this defect in bulk, or a competing phase that would limit it isn't listed.", "Charges from +2 to −2 were calculated, in a supercell of 48 atoms whose images lie 11.0 Å apart. There, at one mean-value k-point, away from Γ, VASP relaxed 32 defect structures with PBEsol, and then, with r²SCAN+rVV10, the best at each charge that the defect held. A relaxation stops, often at its first step in the second functional, once it is predicted to gain under 4 meV more in the first or 8 meV in the second, and that gain is counted. One that runs out of steps may have up to 50 meV left. The size correction (after Kumagai and Oba) uses a static permittivity of 91 to 124 by axis, from our DFT code's perturbation theory with r²SCAN. That functional gives this crystal next to no gap, so the permittivity is a rough one, from a coarse k-mesh that avoids the points of high symmetry, and with the response to a field in HSE06. Of two sites it is on the one that is lowest at a charge of −2, by 0.60 eV in PBEsol. Its other charges were started only there, and on another site its levels may differ.", "Aligned by the mean electrostatic potential, HSE06's valence-band top lies 0.16 eV below r²SCAN+rVV10's, and its conduction-band bottom 0.14 eV above r²SCAN+rVV10's, whose bands overlap by 0.03 eV with the supercell's settings. Since its bands meet or nearly do, r²SCAN+rVV10's edges needn't be the same states as HSE06's, so whatever rests on them is rough. Unless it is said below, a deep level stays put while those edges move, so its depth changes by that edge's shift.", "The level (0/−1) is shallow: no deeper state of its hole was found by a search that began in PBEsol, and a hydrogen-like model with a calculated band mass of 0.33 free-electron masses binds it by under 0.01 eV. The level (−1/−2) is shallow: no deeper state of its hole was found by a search that began in PBEsol, and a hydrogen-like model with a calculated band mass of 0.33 free-electron masses binds it by under 0.01 eV.", "At a charge of −2, its 6 nearest Se (at first 3.02 Å away) move about 0.1 Å outwards.", "These energies put the crystal 81 meV per atom above its competing phases of other formulas, so it is taken as level with them, which narrows the chemical potentials' range or fixes them.", "These numbers aren't settled, and are only for information. With the Fermi level at the valence-band top, the formation energy came out at 0.85 eV at a charge of +2.", "With the Fermi level at the valence-band top, the formation energy is 0.67 eV at a charge of +1. By these runs that charge is never stable, and in a larger cell the defect may not keep it.", "No growth is in equilibrium with so unstable a crystal. Its own atoms' chemical potentials are on average 0.08 eV higher than those that are used, and one element's may be many times that, which would shift the formation energies, but not the levels.", "With so narrow a gap in r²SCAN the bands are far from parabolic, so the band mass is rough, and so is a shallow level's depth.", "The remaining notes are on the crystal's structure and ground state.", "The ground state's bands, in r²SCAN+rVV10, touch or overlap only slightly, and that functional can close a real gap."]}, "run_times": {"this_property": ["Our DFT code, r²SCAN single point, 2 runs (8 atoms): 12 s (48 k-points) and 30 s (200 k-points) on 4 vCPUs (Intel Xeon).", "Our DFT code, r²SCAN single point with band energies, 2 runs (8 atoms, 120 k-points): 12 s (bands at 193 k-points) and 49 s (bands at 951 k-points) on 16 vCPUs.", "Our DFT code, r²SCAN single point with band energies, 2 runs (8 atoms): 22 s (120 k-points, bands at 10 k-points) and 24 s (96 k-points, bands at 4 k-points) on 4 vCPUs (Intel Xeon).", "Our DFT code, HSE06 single point with band energies, 2 runs (8 atoms, 80 k-points): 1.9 min (bands at 2 k-points) and 3.8 min (bands at 5 k-points) on 16 vCPUs.", "Our DFT code, r²SCAN DFPT permittivity and Born charges with their ground state (8 atoms, 48 k-points): 2.9 min on 16 vCPUs (Intel Xeon).", "Our DFT code, HSE06 DFPT permittivity and Born charges with their ground state (8 atoms, 48 k-points): 14 min on 32 vCPUs (Intel Xeon).", "Our DFT code, r²SCAN DFPT Γ-point phonons with their ground state (8 atoms, 48 k-points): 8.3 min on 16 vCPUs (Intel Xeon).", "pydefect, finite-size charge corrections, 28 runs: 1 to 3 s each on 4 vCPUs (AMD EPYC), summing to 67 s.", "Its runs, timed or not, include those on the perfect crystal, and any on an element, but not those behind its hull of competing phases."]}}